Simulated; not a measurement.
{"formula": "Hf3ZrO8", "space_group": "P1", "property": "surface energy and band edges", "of": {"face": "(1 -1 1)", "terminations": ["half a plane of O, with 2 O at 0.83 Å beneath it as cut", "half a plane of O, with O at 0.26 Å and O at 0.39 Å beneath it as cut"]}, "method": {"name": "r²SCAN on a slab", "program": "dft"}, "notes": ["The cut leaves half of one plane on each side, and a face that ends in a whole plane can have very different values.", "The cut breaks 13.2 Hf–O (2.12 to 2.25 Å) and 3.3 Zr–O (2.04 to 2.26 Å) bonds per nm², for the two new faces together.", "The slab's two sides differ, so its energy and stress are their means, and any pair of numbers is in the order of the terminations.", "The slab is bare and stoichiometric. A learned potential (PET-OMat) chose its cut.", "The values leave out spin–orbit coupling.", "The remaining notes are on the crystal's structure and ground state.", "The gap in r²SCAN is typically 20 to 30% too narrow, by our tests."], "caution": "Some of these results are doubtful; see the notes after them.", "structure": {"cell": {"a": 5.041, "b": 5.069, "c": 5.256, "alpha": 90.09, "beta": 90.01, "gamma": 90.15}, "sites": [["Hf", "1a", 0, 0, 0], ["Hf", "1a", 0, 0.5007, 0.4353], ["Hf", "1a", 0.5346, 0.5004, 0.9356], ["Zr", "1a", 0.5329, 0.0008, 0.4989], ["O", "1a", 0.1954, 0.1417, 0.3358], ["O", "1a", 0.2008, 0.6429, 0.1035], ["O", "1a", 0.3369, 0.1406, 0.8374], ["O", "1a", 0.3373, 0.6371, 0.6027], ["O", "1a", 0.7301, 0.2514, 0.1981], ["O", "1a", 0.7312, 0.7498, 0.2353], ["O", "1a", 0.8069, 0.2504, 0.7001], ["O", "1a", 0.8076, 0.7491, 0.7367]], "relaxed_in": "r²SCAN", "starting_structure": "an ordered model of a disordered alloy, made by putting other elements into a structure from the Materials Project or the Crystallography Open Database and relaxing it with the learned potential PET-OMat", "slab": {"atoms": 144, "thickness_A": 17.8, "surface_cell": {"a": 7.28, "b": 12.46, "gamma": 91.4}}}, "values": {"mean_surface_energy_J_per_m2": null, "ionisation_energy_eV": null, "electron_affinity_eV": null}, "ground_state": {"method": "r²SCAN", "program": "dft", "energy_above_hull_meV_per_atom": 20, "magnetic_order": "none"}, "notes_on_the_results": {"notes": ["As cut, the slab has an electric field inside, from a polar cut or from charge that passes between its sides, and it wasn't relaxed. Another termination of this face needn't have one. Such a field tilts a slab's levels, and makes its energy depend on its thickness. So its figures are unreliable, and none is given as a value."], "on_the_method": {"known_error": "None applies, since it gives no value."}}, "run_times": {"this_property": ["The learned potential PET-OMat, first guess at the structure, which DFT may not use (12 atoms): 9 s on 4 vCPUs (Intel Xeon).", "The learned potential PET-OMat, screening and relaxations of candidate slabs, 6 runs (at most 128 atoms): from 92 s (1 face) to 3.4 min (12 faces) on 16 vCPUs, summing to 12 min.", "r²SCAN single point, 24 runs: from 20 s (36 atoms, 16 k-points, cell with vacuum) to 17 min (144 atoms, 40 k-points, cell with vacuum) on 16 vCPUs (AMD EPYC), summing to 84 min.", "r²SCAN single point, 10 runs: from 10 s (12 atoms, 80 k-points) to 55 s (24 atoms, 54 k-points) on 4 vCPUs, summing to 3.6 min.", "r²SCAN relaxation in a fixed cell, 2 runs (12 k-points, cell with vacuum): 30 s (36 atoms, 6 steps) and 85 s (60 atoms, 8 steps) on 16 vCPUs (AMD EPYC).", "r²SCAN single point with band energies (60 atoms, 12 k-points, bands at 29 k-points, cell with vacuum): 79 s on 16 vCPUs (AMD EPYC).", "r²SCAN single point with band energies, 2 runs (12 atoms, bands at 1 k-point): 8 s (36 k-points) and 9 s (48 k-points) on 4 vCPUs (AMD EPYC).", "HSE06 single point with band energies (12 atoms, 36 k-points, bands at 2 k-points): 36 s on 16 vCPUs (AMD EPYC).", "HSE06 single point (36 atoms, 6 k-points, cell with vacuum): 8.5 min on 16 vCPUs (AMD EPYC).", "Together these used 29 vCPU-hours.", "These runs were for 10 cuts of its faces together."]}}